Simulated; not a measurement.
{"title": "The residual resistivity of Sc2Al (space group P6_3/mmc) with vacancies on sites of Sc, 5.9 for each 100 of all its sites, which is 9% of its Sc sites", "composition, at.%": {"Sc": 64.6, "Al": 35.4}, "the perfect crystal": "Sc2Al (space group P6_3/mmc), P6_3/mmc (194)", "series": ["The residual resistivity of Sc2Al (space group P6_3/mmc) with vacancies on sites of Sc", "The residual resistivity of Sc2Al (space group P6_3/mmc) with defects, about 6 for each 100 of all the crystal's sites", "The residual resistivity of aluminides with vacancies on sites of the other element, about 6 for each 100 of all the crystal's sites"], "method": "The Kubo–Greenwood formula, summed by our own script on the levels and velocities of plane-wave PAW DFT in VASP 6.6.1, in r²SCAN, PBEsol and LDA, all on structures that PBEsol relaxed at 400 eV on 2×2×2 k-points. Each method has one self-consistent run on each cell, on 8 other inequivalent k-points, at 400 eV, with a Gaussian smearing of 0.1 eV and the PBE PAW datasets Al and Sc_sv. The runs have no spin, and no moments were tried. The perfect crystal was run without spin, though r²SCAN gives it moments in some of our other runs. A periodic cell conducts perfectly by itself, so each one's conductivity, as a mean over directions, was summed with an added scattering rate η of 0.1 to 0.5 eV (a Lorentzian's half width), and fitted to 1/(ρ + aη) + cη. The result is the cells' mean ρ, and the extrapolation is our own. The atoms are at rest, so it leaves out phonons, as well as grain boundaries, surfaces, spin–orbit coupling and localisation beyond the cell.", "structures found by": "Three supercells of different shapes each had 136 Sc and 68 Al sites. In each, 12 random Sc atoms were taken out. Each cell was shaken and relaxed on the learned potential PET-MAD, and PBEsol then relaxed its atoms and its cell. The disorder is frozen in, and wasn't annealed. We didn't calculate whether the crystal would hold so much, or would hold it in this form, so a real film may instead have other defects, clusters or a second phase.", "our tests": "We compared about 680 of our results with about 3 defects for each 100 sites, in PBEsol, with the dilute limit by another method and program, which they needn't match exactly. In hosts with ample carriers, about 530 defects with no spin gave a median of 0.99 times that limit, with four fifths between 0.78 and 1.22 times, and all between 0.3 and 2.5. Another 70 weak scatterers, whose limit is under 5 µΩ·cm, gave 0.8 to 2.3 times, and 34 that were run with spin 0.2 to 1.9. In semimetals and other hosts with few carriers, 46 gave 0.1 to 3.3 times. That leaves out the cases that we call unresolved and ten whose guests lay in another place, and no larger amount was compared. The functionals share these errors, so their spread is no bound on them.", "lab check": "This method narrowly passed its lab check on crystals. r²SCAN (or PBEsol, for three with moments) was off by a factor of 1.32 on average, where our limit for passing is 1.35, against the measured residual resistivities of 21 crystals with 2 to 26% of vacancies or solutes. It gave 0.6 to 1.3 times the measured value, but 3.5 times for one nitride whose perfect crystal is unstable. It put in the right order all ten pairs that differ only in amount, and whose measured values differ by over 20%. None had interstitials or exchanged atoms, and none was of NiAl, TiN, Ru, Mo, Rh or Ir.", "doubts": ["These cells have no spin, though r²SCAN gives their host or guest moments in some of our other runs. So r²SCAN's value may not be for its own lowest state.", "Some of these results are doubtful; see the notes after them."], "results": {"r²SCAN": {"the residual resistivity, in µΩ·cm": 164, "the same from each cell alone, µΩ·cm": [172, 164, 156], "the same from η of 0.2 to 0.6 eV, µΩ·cm": 174, "the same for the perfect crystal, which should give zero, µΩ·cm": 11.1, "states at the Fermi level, per eV and atom": 0.9, "the perfect crystal's states there": 1.2}, "PBEsol": {"the residual resistivity, in µΩ·cm": 163, "the same from each cell alone, µΩ·cm": [168, 164, 159], "the same from η of 0.2 to 0.6 eV, µΩ·cm": 172, "the same for the perfect crystal, which should give zero, µΩ·cm": 14.1, "states at the Fermi level, per eV and atom": 1.0, "the perfect crystal's states there": 1.3}, "LDA": {"the residual resistivity, in µΩ·cm": 165, "the same from each cell alone, µΩ·cm": [168, 166, 161], "the same from η of 0.2 to 0.6 eV, µΩ·cm": 174, "the same for the perfect crystal, which should give zero, µΩ·cm": 15.3, "states at the Fermi level, per eV and atom": 1.1, "the perfect crystal's states there": 1.4}}, "the methods' range, as % of their mean": 1, "the resistivity over the number of defects for each 100 of all the sites, µΩ·cm": {"r²SCAN": 28, "PBEsol": 28, "LDA": 28}, "the relaxed cells, in PBEsol": {"density, g/cm³": 3.01, "the perfect crystal's density, g/cm³": 3.13, "swelling over the perfect crystal with as many sites, % by volume (unsure by 0.5 points or more)": -3.1, "the largest principal strain of any cell against the perfect crystal, at equal volumes, % (unsure by up to 2 points)": 0.5, "rms move of the atoms from their sites, Å": 0.34, "shortest and typical distance from an atom of the first element to the nearest of the second, Å": {"Al–Al": [2.72, 3.7], "Al–Sc": [2.69, 2.79], "Sc–Sc": [2.86, 3.05]}}, "the first cell": {"vectors, Å": [[9.498, 0.034, -12.05], [7.193, 12.458, 6.045], [9.53, -8.274, 12.098]], "atoms, Å": [["Al", 19.02, -5.46, 1.49], ["Al", 11.92, 1.27, -7.5], ["Al", 7.12, -1.38, 7.58], ["Al", 9.72, -2.71, 10.68], ["Al", 14.32, -5.15, 7.41], ["Al", 7.14, 1.44, -1.53], ["Al", 4.79, 2.81, 1.53], ["Al", 7.14, 1.39, 4.56], ["Al", 11.93, -1.4, 1.23], ["Al", 14.35, -2.66, 5.4], ["Al", 12.13, -1.4, 7.13], ["Al", 14.33, -2.63, 10.91], ["Al", 21.22, -1.25, 3.24], ["Al", 13.93, 5.75, -7.45], ["Al", 9.52, 2.9, -4.48], ["Al", 11.99, 1.36, -1.49], ["Al", 9.53, 2.91, 1.48], ["Al", 11.92, 1.3, 4.55], ["Al", 9.49, 2.74, 7.63], ["Al", 11.97, 1.55, 10.63], ["Al", 6.92, 7.08, 1.06], ["Al", 9.43, 5.51, 4.86], ["Al", 16.58, 6.95, -4.92], ["Al", 19.1, 5.27, -1.08], ["Al", 16.58, -1.37, 1.51], ["Al", 19.21, -2.58, 4.63], ["Al", 16.26, -1.51, 7.42], ["Al", 9.54, 5.52, -1.1], ["Al", 14.51, 2.65, -4.48], ["Al", 16.86, 1.26, -3.63], ["Al", 14.32, 2.75, 1.44], ["Al", 16.73, 1.46, 4.77], ["Al", 14.35, 2.78, 7.43], ["Al", 16.42, 1.3, 11.46], ["Al", 14.62, 2.82, 13.36], ["Al", 7.2, 9.66, 5.17], ["Al", 11.96, 6.99, -4.97], ["Al", 14.29, 5.56, -1.47], ["Al", 11.92, 6.9, 1.12], ["Al", 14.19, 5.66, 4.68], ["Al", 11.98, 6.96, 7.1], ["Al", 14.2, 5.69, 10.73], ["Al", 21.41, 6.82, 1.08], ["Al", 23.9, 5.62, 4.65], ["Al", 19.07, 2.96, 13.34], ["Al", 12.01, 9.66, 4.94], ["Al", 2.3, -1.37, 1.12], ["Al", 4.78, -2.78, 4.94], ["Al", 19.09, 3.18, 1.39], ["Al", 21.38, 1.26, 4.56], ["Al", 19.01, 3.05, 7.34], ["Al", 11.94, 9.69, -1.11], ["Al", 16.66, 6.92, 1.27], ["Al", 19.08, 5.62, 5.92], ["Al", 16.74, 6.92, 7.25], ["Al", 19.11, 5.51, 10.74], ["Al", 9.54, -5.46, 7.53], ["Al", 2.41, 1.25, -1.44], ["Al", 14.39, 10.95, -4.73], ["Al", 16.61, 9.72, -1.06], ["Al", 7.12, -1.44, -4.68], ["Al", 9.44, -2.78, -1.3], ["Al", 7.05, -1.44, 1.42], ["Al", 9.57, -2.71, 4.58], ["Al", 14.11, -5.57, 1.23], ["Al", 16.67, -6.85, 4.58], ["Al", 11.96, -1.31, -4.91], ["Al", 14.51, -2.65, -1.23], ["Sc", 26.18, 4.22, 6.07], ["Sc", 9.53, 0.21, -9.06], ["Sc", 9.57, 2.8, -7.47], ["Sc", 2.42, 1.36, 1.51], ["Sc", 7.14, -4.08, 6.1], ["Sc", 16.86, -3.88, -2.86], ["Sc", 16.94, -0.89, -1.4], ["Sc", 9.65, -2.7, 7.53], ["Sc", 21.46, 4.2, 12.04], ["Sc", 4.82, 0.13, -3.04], ["Sc", 4.72, 2.8, -1.48], ["Sc", 7.09, 1.45, -4.56], ["Sc", 4.75, -0.05, 0.0], ["Sc", 4.86, 0.18, 3.06], ["Sc", 4.7, 2.88, 4.61], ["Sc", 7.18, 1.37, 1.39], ["Sc", 11.98, -3.96, -0.15], ["Sc", 11.76, -4.62, 2.81], ["Sc", 12.06, -1.48, 4.15], ["Sc", 14.24, -2.82, 2.1], ["Sc", 11.89, -4.14, 5.96], ["Sc", 12.12, -3.71, 9.08], ["Sc", 11.86, -0.91, 12.2], ["Sc", 11.97, -4.16, 12.07], ["Sc", 11.8, 4.02, -9.02], ["Sc", 4.56, 5.62, 1.75], ["Sc", 9.46, -0.01, -6.05], ["Sc", 9.51, 0.16, -3.05], ["Sc", 9.55, 2.81, -1.51], ["Sc", 11.96, 1.45, -4.56], ["Sc", 9.59, -0.04, -0.06], ["Sc", 9.44, 0.1, 3.05], ["Sc", 9.58, 2.78, 4.5], ["Sc", 11.91, 1.36, 1.57], ["Sc", 9.4, 0.08, 6.13], ["Sc", 10.23, -0.26, 9.23], ["Sc", 18.63, 2.31, -1.36], ["Sc", 11.96, 1.39, 7.47], ["Sc", 7.13, 4.26, 0.07], ["Sc", 7.11, 3.94, 3.06], ["Sc", 7.06, 6.97, 4.06], ["Sc", 9.41, 5.81, 1.92], ["Sc", 7.24, 3.99, 6.13], ["Sc", 16.68, 4.2, -2.99], ["Sc", 16.87, 7.01, -1.84], ["Sc", 9.55, 5.69, 7.89], ["Sc", 16.64, -4.1, 0.06], ["Sc", 16.94, -4.13, 3.04], ["Sc", 16.67, -1.35, 4.45], ["Sc", 19.14, -2.55, 1.57], ["Sc", 16.84, -4.05, 6.09], ["Sc", 6.95, 4.21, -2.99], ["Sc", 16.87, -1.2, 10.24], ["Sc", 9.44, 5.83, -4.15], ["Sc", 14.46, 0.04, -5.95], ["Sc", 14.27, -0.02, -3.02], ["Sc", 14.63, 2.6, -1.49], ["Sc", 14.2, -0.1, 0.06], ["Sc", 14.59, 0.29, 2.97], ["Sc", 14.22, 2.86, 4.5], ["Sc", 14.39, 0.18, 6.07], ["Sc", 13.97, -0.18, 9.29], ["Sc", 14.51, 2.92, 10.25], ["Sc", 16.73, 1.33, 8.16], ["Sc", 14.05, 0.27, 14.65], ["Sc", 23.95, 2.78, 4.31], ["Sc", 7.49, 9.57, 2.28], ["Sc", 11.78, 4.29, -6.0], ["Sc", 12.08, 4.02, -2.96], ["Sc", 11.72, 7.02, -1.94], ["Sc", 14.27, 5.45, -4.53], ["Sc", 11.99, 4.16, -0.02], ["Sc", 11.87, 4.08, 2.98], ["Sc", 11.68, 7.02, 4.06], ["Sc", 14.3, 5.52, 1.72], ["Sc", 11.88, 4.19, 6.09], ["Sc", 11.75, 3.94, 9.19], ["Sc", 11.71, 7.0, 10.06], ["Sc", 14.28, 5.54, 7.78], ["Sc", 12.08, 4.1, 12.05], ["Sc", 21.58, 3.7, 2.82], ["Sc", 21.39, 6.89, 4.21], ["Sc", 14.32, 5.61, 13.76], ["Sc", 9.52, 8.32, 0.07], ["Sc", 9.6, 10.88, 4.19], ["Sc", 11.75, 9.62, 1.92], ["Sc", 9.55, 8.28, 6.03], ["Sc", 11.87, -1.59, -7.94], ["Sc", 11.75, 9.62, 8.01], ["Sc", 18.79, 0.47, 2.64], ["Sc", 19.11, 3.06, 4.43], ["Sc", 19.09, 0.1, 5.99], ["Sc", 18.95, 2.55, 10.33], ["Sc", 21.3, 1.43, 7.98], ["Sc", 16.62, 4.34, 0.07], ["Sc", 16.63, 3.74, 2.9], ["Sc", 16.83, 6.86, 4.24], ["Sc", 19.1, 5.8, 2.39], ["Sc", 16.52, 4.14, 6.02], ["Sc", 17.04, 4.51, 8.91], ["Sc", 9.47, -5.48, 4.58], ["Sc", 16.74, 4.27, 12.07], ["Sc", 16.78, 4.34, 15.07], ["Sc", 9.65, -5.47, 10.53], ["Sc", 12.01, -6.71, 7.71], ["Sc", 14.18, 8.36, -6.17], ["Sc", 14.28, 8.15, -3.08], ["Sc", 14.25, 11.1, -1.82], ["Sc", 16.87, 9.59, -3.92], ["Sc", 14.31, 8.26, -0.01], ["Sc", 14.34, 8.35, 3.04], ["Sc", 7.13, -1.34, -1.64], ["Sc", 16.9, 9.63, 1.9], ["Sc", 14.34, 8.31, 6.04], ["Sc", 7.25, -4.13, 3.01], ["Sc", 7.14, -1.42, 4.41], ["Sc", 9.55, -2.74, 1.62], ["Sc", 21.62, 4.01, 5.98], ["Sc", 21.1, 4.44, 8.95], ["Sc", 14.31, -5.35, 4.4], ["Sc", 16.57, -6.92, 1.6], ["Sc", 19.04, 8.26, 0.04], ["Sc", 11.91, -1.51, -1.9], ["Sc", 14.1, -2.96, -4.08]]}, "notes_on_the_results": {"doubts": ["The perfect crystal should give zero, but gives 15 µΩ·cm in LDA, as the fit can take low transitions between a crystal's own bands for scattering. This value may be too high by about as much.", "In the relaxation up to 13 of a cell's atoms on sites moved by over 0.6 Å, so many of its defects may have changed their form, and the name says only how they began."]}, "run_times": ["relaxations with the learned potential PET-MAD, and not DFT, 4 runs (192 to 204 atoms): 35 to 56 s each on 4 vCPUs (AMD EPYC, Intel Xeon).", "PBEsol relaxation, in VASP, 7 runs (192 to 204 atoms): 1,171 to 13,994 s each on 32 vCPUs (AMD EPYC, Intel Xeon).", "r²SCAN single point with optical matrix elements, in VASP, 6 runs (192 to 204 atoms): 4,147 to 9,525 s each on 32 vCPUs (AMD EPYC, Intel Xeon).", "PBEsol single point with optical matrix elements, in VASP, 6 runs (192 to 204 atoms): 2,749 to 4,760 s each on 32 vCPUs (AMD EPYC, Intel Xeon).", "LDA single point with optical matrix elements, in VASP, 6 runs (192 to 204 atoms): 2,472 to 5,277 s each on 32 vCPUs (AMD EPYC, Intel Xeon)."]}